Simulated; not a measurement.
{"formula": "CaIn6", "space_group": "P4/nbm", "property": "orbital make-up of the electronic states", "method": {"name": "r²SCAN, with Löwdin's projections of the states", "program": "our DFT code", "known_error": "In our tests on 61 crystals, our DFT code and VASP agreed within 0.05 eV on a centre and 1 point on a share nine times in ten, but another choice of orbitals often changes a share by 10 to 60% of itself, and typically moves a centre by 0.1 eV, or by 0.3 for an early metal's d and 0.7 for a metal's p."}, "notes": ["Our DFT code projects the states on free atoms' orbitals, made orthogonal by Löwdin's method, and our own script averages over energy, so counts and shares are approximate.", "A shell's centre is the mean energy of the middle 80% of its filled states, over all its element's atoms, and its marks are the means around their 10% and 90% points. Its count includes its share of the bonds, so a formally empty shell has one too.", "Energies are from the Fermi level, and states are counted down to −17 eV. A shell may have gaps between its marks, so its centre is a mean and needn't be a level. Weight in a distant band can pull a mark far out, and the centre too.", "Densities of states are of both spins, and are converged to about 5%, except beside narrow peaks and in dips. Those at the Fermi level are averaged over about 0.1 eV, so beside a steep edge they take in its tail.", "The rest of the states lies in shells that aren't named, such as most elements' outer s, or in no orbital, as between the atoms. Most metals' empty p shells aren't projected on, so their neighbours' counts and shares take in part of that weight.", "The empty d shell of Ca is projected on for the shares, and not for the counts.", "The d shell of Ca is wide enough to take in part of the neighbours' states, so its weight at the Fermi level can be too high.", "These states are calculated without spin–orbit coupling, which would split In 5p."], "structure": {"origin_choice": 2, "cell": {"a": 6.682, "c": 8.578}, "sites": [["Ca", "2c", 0.75, 0.25, 0], ["In", "4g", 0.25, 0.25, 0.1622], ["In", "8m", 0.078, 0.922, 0.3531]], "relaxed_in": "r²SCAN", "starting_structure": "a calculated one from the Alexandria database"}, "values": {"filled_shells": {"In 5s": {"electrons_per_atom": 1.2, "centre_eV": -5.34, "lower_mark_eV": -8.5, "upper_mark_eV": -1.6}, "In 5p": {"electrons_per_atom": 2.1, "centre_eV": -3.01, "lower_mark_eV": -7.3, "upper_mark_eV": -0.6}}, "states_at_the_fermi_level_per_eV_per_atom": 0.37, "mean_states_per_eV_per_atom_in_ranges_from_the_fermi_level": {"−1.5 to 0 eV": 0.46, "−0.3 to 0 eV": 0.35, "0 to 0.3 eV": 0.37, "0 to 1.5 eV": 0.38}, "shares_at_the_fermi_level_percent": {"In 5p": 68, "In 5s": 15, "Ca 3d": 14, "the rest": 3}, "states_at_the_fermi_level_per_eV_per_atom_of_its_element": {"Ca 3d": 0.37, "In 5s": 0.064, "In 5p": 0.29}}, "ground_state": {"method": "r²SCAN", "program": "our DFT code", "energy_above_hull_meV_per_atom": 19, "magnetic_order": "none"}, "notes_on_the_results": {"notes": ["Within 1.5 eV of the Fermi level the density of states, per eV and atom and averaged over about 0.1 eV, is highest (0.60) at +1.45 eV. Within 1.5 eV of the Fermi level it is lowest (0.20) at +0.55 eV."]}, "run_times": {"this_property": ["Our DFT code, r²SCAN single point with density of states, 2 runs (14 atoms, 144 k-points, 800-point k-mesh for the density of states): 30 to 33 s each on 16 vCPUs (AMD EPYC).", "Of these, the runs added for the analysis of the shells (methods run: r²SCAN) used 8.8 vCPU-minutes.", "Of these, the runs added for the analysis of the Fermi level (methods run: r²SCAN) used 8.0 vCPU-minutes.", "A calculation may also rest on runs that weren't added for it."]}}